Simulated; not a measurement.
{"formula": "IrPd4Pt4", "space_group": "I4/mmm", "property": "Mössbauer parameters", "of": {"nucleus": "193Ir"}, "method": {"name": "r²SCAN", "program": "dft", "known_error": "These runs use the DFT code's usual PAW data, as the ground state did."}, "notes": ["The hyperfine field rests on the calculated magnetic order, leaves out its orbital and dipolar parts, which can be as large, and isn't given as a value. It has hardly been tested at this nucleus, and may be several times off.", "Spin–orbit coupling is left out, which can move the gradients at and beside Ir and Pt. In our tests it moved some heavy elements' by next to nothing, and Bi's in Bi₂Se₃ by over half.", "The gradients are those of the magnetic state, whose order, uneven filling of the orbitals or slight distortion can give a site a gradient or an asymmetry that the structure's symmetry forbids.", "The remaining notes are on the crystal's structure and ground state.", "The magnetic orders were compared without spin–orbit coupling, which is strong on Ir, and can change which is lowest.", "r²SCAN can give a metal moments that are too large, or that the real one lacks, and can choose the wrong order."], "values": {"sites": {"Ir": {"isomer_shift_mm_per_s": -0.44, "quadrupole_splitting_mm_per_s": -0.14, "Vzz_1e21_V_per_m2": -0.93, "asymmetry": 0, "Vzz_axis": "along c", "contact_hyperfine_field_T": null}}}, "structure": {"cell": {"a": 8.329, "c": 3.9}, "sites": [["Ir", "2a", 0, 0, 0], ["Pd", "8i", 0.3318, 0, 0], ["Pt", "8h", 0.3351, 0.3351, 0]], "relaxed_in": "r²SCAN", "starting_structure": "a calculated one from the Alexandria database"}, "ground_state": {"method": "r²SCAN", "program": "dft", "energy_above_hull_meV_per_atom": 66, "magnetic_order": "ferromagnetic"}, "notes_on_the_results": {"notes": ["The parameters are for atoms at rest. Velocities are for the γ ray of 73 keV. The splitting has the sign of eQVzz, for the ground level's tabulated quadrupole moment Q of +751 mb (Stone, IAEA, INDC(NDS)-0833, 2021).", "At Ir, a coarser mesh of k-points changes the quadrupole splitting by 0.01 mm/s.", "At Ir the calculation gives a contact hyperfine field of −28.3 T, counted as positive along the crystal's net spin moment.", "By Löwdin's projections in the DFT code, Ir's d orbitals hold 7.88 electrons, and dxy + dx²−y² − (dxz + dyz)/2 − dz² is +0.04, with z along the axis of Vzz. These counts move charge from anions to cations, so they compare only between sites with like neighbours, and to about 0.03 electron. A positive imbalance makes Vzz more positive, but uneven p orbitals, which aren't counted, often outweigh it.", "The isomer shift is against Ir metal, from the density at the nucleus by a straight line that is fitted to the measured shifts of 7 sites. So few sites make the known error itself unsure, and five of them are complex ions, which we calculated in salts of our own choice.", "The remaining notes are on the crystal's structure and ground state.", "Spin–orbit coupling takes the ground state's largest spin moment from 0.71 to 0.32 μB."]}, "run_times": {"this_property": ["r²SCAN single point with electric field gradients (9 atoms, 3,000 k-points, spin-polarised): 60 s on 16 vCPUs (Intel Xeon).", "r²SCAN single point with electric field gradients on a coarser k-mesh as a check (9 atoms, 1,440 k-points, spin-polarised): 96 s on 4 vCPUs (Intel Xeon).", "r²SCAN single point (9 atoms, 648 k-points, spin-polarised): 2.1 min on 4 vCPUs (Intel Xeon).", "Together these used 31 vCPU-minutes."]}}